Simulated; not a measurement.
{"formula": "K3Ba2PaO6", "space_group": "C2/m", "property": "orbital make-up of the electronic states", "method": {"name": "r²SCAN, with Löwdin's projections of the states", "program": "our DFT code", "known_error": "In our tests on 61 crystals, our DFT code and VASP agreed within 0.05 eV on a centre and 1 point on a share nine times in ten, but another choice of orbitals often changes a share by 10 to 60% of itself, and typically moves a centre by 0.1 eV, or by 0.3 for an early metal's d and 0.7 for a metal's p."}, "notes": ["Our DFT code projects the states on free atoms' orbitals, made orthogonal by Löwdin's method, and our own script averages over energy, so counts and shares are approximate.", "A shell's centre is the mean energy of the middle 80% of its filled states, over all its element's atoms, and its marks are the means around their 10% and 90% points. Its count includes its share of the bonds, so a formally empty shell has one too.", "What a shell has below the lowest energy that is counted, as in the 2s bands of N, O and F, is left out, so its count can be short.", "Energies are from the valence-band top, and states are counted down to −12 eV, or −17 for K 3p and Ba 5p. A shell may have gaps between its marks, so its centre is a mean and needn't be a level. Weight in a distant band can pull a mark far out, and the centre too.", "In reality the 5f states of Pa are much changed by spin–orbit coupling and by correlation, which are left out, so their figures are only a rough guide.", "The shares of the highest filled and the lowest empty state are means over any states that are degenerate with them. Those within 0.3 eV can differ, since a flatter band nearby can outweigh that state.", "The rest of the states lies in shells that aren't named, such as most elements' outer s, or in no orbital, as between the atoms. Most metals' empty p shells aren't projected on, so their neighbours' counts and shares take in part of that weight.", "The empty d shell of Ba is projected on for the shares, and not for the counts.", "The d shells of Ba and Pa are wide enough to take in part of the neighbours' states, so their weight in the filled states can be too high.", "These states are calculated without spin–orbit coupling, which would split Ba 5p.", "The remaining notes are on the crystal's structure and ground state.", "Few compounds of Pa have been made, so a missing competing phase is likelier than usual.", "Where empty 5f levels set the gap, that in r²SCAN can be far narrower than a hybrid functional's, and we haven't tested it against measurement.", "With spin–orbit coupling a gap in r²SCAN is usually too narrow, so it needn't be nearer the real one than the gap without."], "structure": {"cell": {"a": 6.607, "b": 11.47, "c": 6.577, "beta": 109.8}, "sites": [["K", "2a", 0, 0, 0], ["K", "4g", 0, 0.3404, 0], ["Ba", "4h", 0, 0.1672, 0.5], ["Pa", "2d", 0, 0.5, 0.5], ["O", "4i", 0.285, 0, 0.694], ["O", "8j", 0.2055, 0.3606, 0.699]], "relaxed_in": "r²SCAN", "starting_structure": "a calculated one from the Alexandria database"}, "values": {"filled_shells": {"K 3p": {"electrons_per_atom": 6.0, "centre_eV": -12.63, "lower_mark_eV": -12.8, "upper_mark_eV": -12.5}, "Ba 5p": {"electrons_per_atom": 5.9, "centre_eV": -10.64, "lower_mark_eV": -11.0, "upper_mark_eV": -9.6}, "Pa 6d": {"electrons_per_atom": 1.7, "centre_eV": -2.0, "lower_mark_eV": -2.9, "upper_mark_eV": -1.4}, "Pa 5f": {"electrons_per_atom": 1.5, "centre_eV": -0.95, "lower_mark_eV": -1.5, "upper_mark_eV": -0.3}, "O 2p": {"electrons_per_atom": 5.1, "centre_eV": -1.11, "lower_mark_eV": -2.2, "upper_mark_eV": -0.2}}, "shares_within_0.3_eV_of_the_valence_band_top_percent": {"O 2p": 84, "Pa 5f": 3, "Ba 5d": 3, "the rest": 9}, "shares_within_0.3_eV_of_the_conduction_band_bottom_percent": {"Pa 5f": 84, "Ba 5d": 11, "O 2p": 1, "the rest": 4}, "shares_of_the_highest_filled_state_percent": {"O 2p": 87, "Ba 5d": 1, "Pa 5f": 1, "the rest": 10}, "shares_of_the_lowest_empty_state_percent": {"Pa 5f": 76, "Ba 5d": 17, "O 2p": 2, "the rest": 4}}, "ground_state": {"method": "r²SCAN", "program": "our DFT code", "energy_above_hull_meV_per_atom": 0, "magnetic_order": "none"}, "notes_on_the_results": {"notes": ["The highest energy at which K 3p holds most of the states is −12.40 eV, and the next band begins 1.45 eV above that. The highest energy at which Ba 5p holds most of the states is −10.25 eV, and the next band begins 7.85 eV above that."]}, "run_times": {"this_property": ["Our DFT code, r²SCAN single point with density of states, 2 runs (12 atoms, 100 k-points, 900-point k-mesh for the density of states): 65 to 68 s each on 16 vCPUs (Intel Xeon).", "Of these, the runs added for the analysis of the shells (methods run: r²SCAN) used 18 vCPU-minutes.", "Of these, the runs added for the analysis of the band edges (methods run: r²SCAN) used 17 vCPU-minutes.", "A calculation may also rest on runs that weren't added for it."]}}